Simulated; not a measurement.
{"formula": "AgRhF4", "space_group": "P2_1/c", "property": "refractive index and optical absorption", "method": {"name": "r²SCAN by independent particles, moved to HSE06's gap, without excitons, local fields, phonons or spin–orbit coupling", "program": "dft"}, "notes": ["The onsets share the error of HSE06's gap. In our tests on 13 compounds of Ru, Rh or Os without moments, to which it gave under 2.3 eV, HSE06's gap was always wider than the measured one, by 0.35 eV on average.", "The remaining notes are on the crystal's structure and ground state.", "r²SCAN puts Cu's and Ag's filled d levels too high, so such a compound's gap is typically 1 to 2 eV too narrow, and can close."], "caution": "Some of these results are doubtful; see the notes after them.", "values": {"refractive_index_at_long_wavelengths": 1.97, "electronic_permittivity": 3.89, "refractive_index_at_589_nm": 2.1, "refractive_index_at_589_nm_by_polarisation": {"at 38° from c": 2.07, "along b": 2.11, "at 44° from a": 2.13}, "birefringence_at_long_wavelengths": 0.06, "birefringence_at_589_nm": 0.065, "abbe_number": null, "onset_of_direct_absorption_at_1_per_μm_eV": 2.83, "onset_above_band_gap_eV": 0.55, "onset_of_direct_absorption_at_10_per_μm_eV": 3.08, "direct_absorption_at_589_nm_per_μm": 0, "efficiency_of_an_ideal_solar_cell_0.5_μm_thick_by_direct_absorption_percent": 7.6}, "structure": {"cell": {"a": 6.086, "b": 4.974, "c": 5.222, "beta": 95.63}, "sites": [["Ag", "2a", 0, 0, 0], ["Rh", "2d", 0.5, 0, 0.5], ["F", "4e", 0.1963, 0.1244, 0.4009], ["F", "4e", 0.3928, 0.6674, 0.3118]], "relaxed_in": "r²SCAN", "starting_structure": "a guess, made by putting other elements into another crystal's structure, and relaxing or resizing it with learned potentials"}, "ground_state": {"method": "r²SCAN", "program": "dft", "energy_above_hull_meV_per_atom": 4, "magnetic_order": "none"}, "notes_on_the_results": {"notes": ["The shift to HSE06's gap, of 1.41 eV, is probably set by d or f levels. It would then be false for the other transitions, and this spectrum far from the real one.", "Every transition is moved up by 1.41 eV, which makes the least direct gap 2.32 eV, as in HSE06. The band gap in HSE06 is 2.28 eV, and without phonons nothing is absorbed between the two.", "The transition across r²SCAN's least direct gap, at Γ, is forbidden or nearly so: its Kane energy 2|p|²/m is under 0.01 eV. No transition at that point up to 3.0 eV higher has a mean Kane energy of 1 eV.", "Direct absorption that is under 1 per μm, but can still matter in a thick piece, begins at the least direct gap of 2.32 eV.", "Some polarisation reaches 1 per μm at 2.69 eV, and at 2.91 eV all of them do, a spread of 0.22 eV. The first polarisation lies along b and the last at 37° from c, 90° apart.", "Up to 9 eV, the mean ε₂, smoothed, has a peak of 4.1 at 4.1 eV.", "The mean index rises by 0.1492 from 656 to 486 nm, for an Abbe number of 7.4, which doesn't count, since the crystal absorbs at or near those wavelengths.", "Sunlight (AM1.5G) offers 9.2 mA/cm² above the band gap of 2.28 eV, of which a film 500 nm thick on a mirror, with no reflection at its front, absorbs 4.2. With only the radiative loss of a perfect absorber with that gap, a film's efficiency would be 7.6%. That is as uncertain as the absorption near the edge.", "The shift exceeds the gap that it corrects, so the strength of the absorption near the edge is uncertain."], "on_the_method": {"known_error": "In our test on pyrite, in which so large a shift was set by d levels, this method put the edge of absorption over 1 eV too high."}}, "run_times": {"this_property": ["HSE06 single point with band energies (12 atoms, 90 k-points, bands at 6 k-points): 23 s on 16 vCPUs (AMD EPYC).", "r²SCAN single point with independent-particle optics, 2 runs (12 atoms, 210 k-points): 25 s (1 k-point for the optics, 26 empty bands) and 5.4 min (45 empty bands) on 4 vCPUs (AMD EPYC).", "Together these used 29 vCPU-minutes."]}}